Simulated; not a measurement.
{"material": "amorphous GeSiO₄ on GaN", "family": "amorphous insulators on GaN and silicon carbide", "design": {"channel": "GaN", "host": "Ge", "guest": "Si", "share": 0.5, "nitrogen": 0}, "what": "one periodic stack of amorphous GeSiO₄ and GaN(0001), with two interfaces", "formula": "Ga120Ge20H18N120O89Si20", "method": "Quenched from the melt with the learned potential PET-MAD, and partly relaxed in r²SCAN with the channel's inner planes held. The barriers use this stack's line-up, HSE06 edges for the channel, and dielectric-dependent PBE0 edges for the vibrating glass. The channel is two mirrored halves, whose backs are capped with hydrogen and face each other across a gap.", "check_against_measurements": {"summary": "Barriers for holes were compared with 18 photoemission values from three groups, mostly of simple oxides on GaN. A change of insulator within one group's values was 0.63 eV off, against 1.03 eV for predicting no change, but among the metal oxides alone it was hardly better than predicting no change. Barriers for electrons failed the same check (1.6 eV off, no better than no change), and oxynitrides, the interface's own dipole and the other properties are unchecked.", "properties": {"barrier for holes": {"bar": "missed, with an error in a change of 0.63 eV, where 0.5 was allowed and predicting no change gives 1.03", "least_change_taken_as_resolved": "0.65 eV"}}, "failed": {"barrier for electrons": "an error in a change of 1.63 eV, against a bar of 0.50 and 1.60 for predicting no change"}}, "known_limit": "Against 12 measured cases on GaN and SiC, ten of this method's conduction edges were within about 0.8 eV, as often high as low. MgO's was about 3 eV too low, and that of an oxide of Al and Ti 1.5 eV too high. So a change in the barrier for electrons between insulators was no better than predicting none.", "caveats": ["By our own rule, a cell is partly crystallised if its cations' strongest Bragg peak is over half a perfect crystal's. Glassy ones have 0.15 to 0.4 of it, and some lie between.", "The hybrid's gaps of these glasses can miss those of real films by about 2 eV either way. Silica's is 9.9 eV against a measured 8.9 (Afanas'ev and Stesmans, 2000), and MgO's barriers on GaN are 2.3 eV for holes and 0.1 for electrons, against a measured 1.2 and 2.8 (Supardan and colleagues, 2019)."], "against_photoemission": "This very pair wasn't compared. In the check's SiO₂ on GaN, the barrier for holes is within 0.1 eV of the median of 2 series of measurements (whose values span 1.2 eV). This design may miss by another amount.", "quench_ps": 13.8, "partly_crystallised": false, "strongest_bragg_peak_of_the_cations": 0.2, "barriers_ev": {"electrons": 1.548, "holes": 3.515}, "r2scan_gap_at_one_k_point_ev": 1.24, "largest_force_left_ev_angstrom": 0.066, "structure_from_learned_potential": {"lattice_angstrom": [[9.567, 5.524, 0.0], [-9.567, 5.524, 0.0], [0.0, 0.0, 48.504]], "sites_fractional": [["Ga", 0.9948, 0.5024, 0.5803], ["Ga", 0.1653, 0.8334, 0.5768], ["Ga", 0.002, 0.0004, 0.5772], ["Ga", 0.1639, 0.3308, 0.5796], ["Ga", 0.3248, 0.6652, 0.5797], ["Ga", 0.3347, 0.1659, 0.5763], ["Ga", 0.4983, 0.4991, 0.5721], ["Ga", 0.6648, 0.8325, 0.5777], ["Ga", 0.4947, 0.9916, 0.5794], ["Ga", 0.667, 0.3396, 0.5786], ["Ga", 0.8368, 0.6715, 0.5786], ["Ga", 0.8352, 0.168, 0.5781], ["N", 0.1608, 0.6641, 0.5647], ["N", 0.3362, 0.9993, 0.5647], ["N", 0.1664, 0.1673, 0.5643], ["N", 0.3308, 0.5011, 0.5662], ["N", 0.4948, 0.8287, 0.565], ["N", 0.4999, 0.3339, 0.5639], ["N", 0.6658, 0.6662, 0.5651], ["N", 0.8334, 0.9986, 0.5651], ["N", 0.6622, 0.1645, 0.5676], ["N", 0.8321, 0.5042, 0.5644], ["N", 0.0018, 0.8359, 0.564], ["N", 0.0018, 0.3382, 0.5658], ["Ga", 0.1651, 0.6655, 0.5251], ["Ga", 0.334, 0.9993, 0.5247], ["Ga", 0.1662, 0.1668, 0.5247], ["Ga", 0.3311, 0.5003, 0.5248], ["Ga", 0.4986, 0.8325, 0.5251], ["Ga", 0.5005, 0.3324, 0.5238], ["Ga", 0.6684, 0.6679, 0.5244], ["Ga", 0.8337, 1.0, 0.5249], ["Ga", 0.6658, 0.166, 0.5258], ["Ga", 0.8342, 0.5012, 0.525], ["Ga", 0.0005, 0.8337, 0.5244], ["Ga", 0.0007, 0.3351, 0.5256], ["N", 0.0, 0.5, 0.5117], ["N", 0.1667, 0.8333, 0.5117], ["N", 0.0, 0.0, 0.5117], ["N", 0.1667, 0.3333, 0.5117], ["N", 0.3333, 0.6667, 0.5117], ["N", 0.3333, 0.1667, 0.5117], ["N", 0.5, 0.5, 0.5117], ["N", 0.6667, 0.8333, 0.5117], ["N", 0.5, 0.0, 0.5117], ["N", 0.6667, 0.3333, 0.5117], ["N", 0.8333, 0.6667, 0.5117], ["N", 0.8333, 0.1667, 0.5117], ["Ga", 0.0, 0.5, 0.4714], ["Ga", 0.1667, 0.8333, 0.4714], ["Ga", 0.0, 0.0, 0.4714], ["Ga", 0.1667, 0.3333, 0.4714], ["Ga", 0.3333, 0.6667, 0.4714], ["Ga", 0.3333, 0.1667, 0.4714], ["Ga", 0.5, 0.5, 0.4714], ["Ga", 0.6667, 0.8333, 0.4714], ["Ga", 0.5, 0.0, 0.4714], ["Ga", 0.6667, 0.3333, 0.4714], ["Ga", 0.8333, 0.6667, 0.4714], ["Ga", 0.8333, 0.1667, 0.4714], ["N", 0.1667, 0.6667, 0.4582], ["N", 0.3333, 1.0, 0.4582], ["N", 0.1667, 0.1667, 0.4582], ["N", 0.3333, 0.5, 0.4582], ["N", 0.5, 0.8333, 0.4582], ["N", 0.5, 0.3333, 0.4582], ["N", 0.6667, 0.6667, 0.4582], ["N", 0.8333, 1.0, 0.4582], ["N", 0.6667, 0.1667, 0.4582], ["N", 0.8333, 0.5, 0.4582], ["N", 0.0, 0.8333, 0.4582], ["N", 1.0, 0.3333, 0.4582], ["Ga", 0.1667, 0.6667, 0.4178], ["Ga", 0.3333, 1.0, 0.4178], ["Ga", 0.1667, 0.1667, 0.4178], ["Ga", 0.3333, 0.5, 0.4178], ["Ga", 0.5, 0.8333, 0.4178], ["Ga", 0.5, 0.3333, 0.4178], ["Ga", 0.6667, 0.6667, 0.4178], ["Ga", 0.8333, 1.0, 0.4178], ["Ga", 0.6667, 0.1667, 0.4178], ["Ga", 0.8333, 0.5, 0.4178], ["Ga", 0.0, 0.8333, 0.4178], ["Ga", 1.0, 0.3333, 0.4178], ["N", 0.0, 0.5, 0.4046], ["N", 0.1667, 0.8333, 0.4046], ["N", 0.0, 0.0, 0.4046], ["N", 0.1667, 0.3333, 0.4046], ["N", 0.3333, 0.6667, 0.4046], ["N", 0.3333, 0.1667, 0.4046], ["N", 0.5, 0.5, 0.4046], ["N", 0.6667, 0.8333, 0.4046], ["N", 0.5, 0.0, 0.4046], ["N", 0.6667, 0.3333, 0.4046], ["N", 0.8333, 0.6667, 0.4046], ["N", 0.8333, 0.1667, 0.4046], ["Ga", 0.0, 0.5, 0.3643], ["Ga", 0.1667, 0.8333, 0.3643], ["Ga", 0.0, 0.0, 0.3643], ["Ga", 0.1667, 0.3333, 0.3643], ["Ga", 0.3333, 0.6667, 0.3643], ["Ga", 0.3333, 0.1667, 0.3643], ["Ga", 0.5, 0.5, 0.3643], ["Ga", 0.6667, 0.8333, 0.3643], ["Ga", 0.5, 0.0, 0.3643], ["Ga", 0.6667, 0.3333, 0.3643], ["Ga", 0.8333, 0.6667, 0.3643], ["Ga", 0.8333, 0.1667, 0.3643], ["N", 0.1667, 0.6667, 0.3511], ["N", 0.3333, 1.0, 0.3511], ["N", 0.1667, 0.1667, 0.3511], ["N", 0.3333, 0.5, 0.3511], ["N", 0.5, 0.8333, 0.3511], ["N", 0.5, 0.3333, 0.3511], ["N", 0.6667, 0.6667, 0.3511], ["N", 0.8333, 1.0, 0.3511], ["N", 0.6667, 0.1667, 0.3511], ["N", 0.8333, 0.5, 0.3511], ["N", 0.0, 0.8333, 0.3511], ["N", 1.0, 0.3333, 0.3511], ["H", 0.3333, 1.0, 0.3301], ["H", 0.1667, 0.1667, 0.3301], ["H", 0.3333, 0.5, 0.3301], ["H", 0.5, 0.8333, 0.3301], ["H", 0.6667, 0.6667, 0.3301], ["H", 0.6667, 0.1667, 0.3301], ["H", 0.8333, 0.5, 0.3301], ["H", 0.0, 0.8333, 0.3301], ["H", 1.0, 0.3333, 0.3301], ["Ga", 0.0089, 0.5029, 0.997], ["Ga", 0.1715, 0.8401, 0.0028], ["Ga", 0.9997, 0.0033, 0.0025], ["Ga", 0.1705, 0.3367, 0.9982], ["Ga", 0.3381, 0.6698, 0.0005], ["Ga", 0.3383, 0.1648, 0.9988], ["Ga", 0.5, 0.4988, 0.9999], ["Ga", 0.6674, 0.833, 0.9997], ["Ga", 0.5092, 0.0007, 0.999], ["Ga", 0.6725, 0.3347, 0.0011], ["Ga", 0.8381, 0.669, 0.9983], ["Ga", 0.8374, 0.1707, 0.0014], ["N", 0.17, 0.6714, 0.0129], ["N", 0.3434, 0.0039, 0.0135], ["N", 0.1722, 0.1687, 0.0119], ["N", 0.3352, 0.5012, 0.0133], ["N", 0.5045, 0.8345, 0.0141], ["N", 0.5013, 0.3317, 0.0136], ["N", 0.67, 0.6665, 0.0121], ["N", 0.8332, 0.0006, 0.0145], ["N", 0.6699, 0.1676, 0.0138], ["N", 0.8423, 0.5047, 0.0119], ["N", 1.0, 0.8353, 0.0143], ["N", 0.0052, 0.3374, 0.0132], ["Ga", 0.1667, 0.6664, 0.0531], ["Ga", 0.3358, 0.0015, 0.0534], ["Ga", 0.1684, 0.1679, 0.0529], ["Ga", 0.3336, 0.5, 0.0531], ["Ga", 0.5007, 0.8337, 0.0535], ["Ga", 0.4999, 0.3329, 0.0533], ["Ga", 0.6673, 0.6668, 0.0527], ["Ga", 0.8325, 0.9998, 0.0539], ["Ga", 0.6666, 0.1663, 0.0535], ["Ga", 0.8356, 0.5013, 0.0525], ["Ga", 0.9991, 0.8329, 0.0539], ["Ga", 0.0012, 0.3346, 0.053], ["N", 0.0, 0.5, 0.0667], ["N", 0.1667, 0.8333, 0.0667], ["N", 0.0, 0.0, 0.0667], ["N", 0.1667, 0.3333, 0.0667], ["N", 0.3333, 0.6667, 0.0667], ["N", 0.3333, 0.1667, 0.0667], ["N", 0.5, 0.5, 0.0667], ["N", 0.6667, 0.8333, 0.0667], ["N", 0.5, 0.0, 0.0667], ["N", 0.6667, 0.3333, 0.0667], ["N", 0.8333, 0.6667, 0.0667], ["N", 0.8333, 0.1667, 0.0667], ["Ga", 0.0, 0.5, 0.1071], ["Ga", 0.1667, 0.8333, 0.1071], ["Ga", 0.0, 0.0, 0.1071], ["Ga", 0.1667, 0.3333, 0.1071], ["Ga", 0.3333, 0.6667, 0.1071], ["Ga", 0.3333, 0.1667, 0.1071], ["Ga", 0.5, 0.5, 0.1071], ["Ga", 0.6667, 0.8333, 0.1071], ["Ga", 0.5, 0.0, 0.1071], ["Ga", 0.6667, 0.3333, 0.1071], ["Ga", 0.8333, 0.6667, 0.1071], ["Ga", 0.8333, 0.1667, 0.1071], ["N", 0.1667, 0.6667, 0.1203], ["N", 0.3333, 1.0, 0.1203], ["N", 0.1667, 0.1667, 0.1203], ["N", 0.3333, 0.5, 0.1203], ["N", 0.5, 0.8333, 0.1203], ["N", 0.5, 0.3333, 0.1203], ["N", 0.6667, 0.6667, 0.1203], ["N", 0.8333, 1.0, 0.1203], ["N", 0.6667, 0.1667, 0.1203], ["N", 0.8333, 0.5, 0.1203], ["N", 0.0, 0.8333, 0.1203], ["N", 1.0, 0.3333, 0.1203], ["Ga", 0.1667, 0.6667, 0.1606], ["Ga", 0.3333, 1.0, 0.1606], ["Ga", 0.1667, 0.1667, 0.1606], ["Ga", 0.3333, 0.5, 0.1606], ["Ga", 0.5, 0.8333, 0.1606], ["Ga", 0.5, 0.3333, 0.1606], ["Ga", 0.6667, 0.6667, 0.1606], ["Ga", 0.8333, 1.0, 0.1606], ["Ga", 0.6667, 0.1667, 0.1606], ["Ga", 0.8333, 0.5, 0.1606], ["Ga", 0.0, 0.8333, 0.1606], ["Ga", 1.0, 0.3333, 0.1606], ["N", 0.0, 0.5, 0.1738], ["N", 0.1667, 0.8333, 0.1738], ["N", 0.0, 0.0, 0.1738], ["N", 0.1667, 0.3333, 0.1738], ["N", 0.3333, 0.6667, 0.1738], ["N", 0.3333, 0.1667, 0.1738], ["N", 0.5, 0.5, 0.1738], ["N", 0.6667, 0.8333, 0.1738], ["N", 0.5, 0.0, 0.1738], ["N", 0.6667, 0.3333, 0.1738], ["N", 0.8333, 0.6667, 0.1738], ["N", 0.8333, 0.1667, 0.1738], ["Ga", 0.0, 0.5, 0.2142], ["Ga", 0.1667, 0.8333, 0.2142], ["Ga", 0.0, 0.0, 0.2142], ["Ga", 0.1667, 0.3333, 0.2142], ["Ga", 0.3333, 0.6667, 0.2142], ["Ga", 0.3333, 0.1667, 0.2142], ["Ga", 0.5, 0.5, 0.2142], ["Ga", 0.6667, 0.8333, 0.2142], ["Ga", 0.5, 0.0, 0.2142], ["Ga", 0.6667, 0.3333, 0.2142], ["Ga", 0.8333, 0.6667, 0.2142], ["Ga", 0.8333, 0.1667, 0.2142], ["N", 0.1667, 0.6667, 0.2274], ["N", 0.3333, 1.0, 0.2274], ["N", 0.1667, 0.1667, 0.2274], ["N", 0.3333, 0.5, 0.2274], ["N", 0.5, 0.8333, 0.2274], ["N", 0.5, 0.3333, 0.2274], ["N", 0.6667, 0.6667, 0.2274], ["N", 0.8333, 1.0, 0.2274], ["N", 0.6667, 0.1667, 0.2274], ["N", 0.8333, 0.5, 0.2274], ["N", 0.0, 0.8333, 0.2274], ["N", 1.0, 0.3333, 0.2274], ["H", 0.3333, 1.0, 0.2484], ["H", 0.1667, 0.1667, 0.2484], ["H", 0.3333, 0.5, 0.2484], ["H", 0.5, 0.8333, 0.2484], ["H", 0.6667, 0.6667, 0.2484], ["H", 0.6667, 0.1667, 0.2484], ["H", 0.8333, 0.5, 0.2484], ["H", 0.0, 0.8333, 0.2484], ["H", 1.0, 0.3333, 0.2484], ["O", 0.6934, 0.7599, 0.7386], ["O", 0.6139, 0.2039, 0.7745], ["O", 0.1391, 0.7564, 0.7738], ["O", 0.2933, 0.8533, 0.9298], ["Ge", 0.9329, 0.183, 0.8978], ["O", 0.4804, 0.7464, 0.6576], ["O", 0.0529, 0.5185, 0.9602], ["O", 0.1578, 0.409, 0.7878], ["O", 0.5735, 0.607, 0.6924], ["O", 0.0474, 0.1564, 0.8767], ["O", 0.358, 0.6767, 0.9634], ["Si", 0.0583, 0.38, 0.7581], ["Si", 0.3088, 0.8, 0.8496], ["O", 0.8332, 0.2106, 0.8729], ["Ge", 0.3298, 0.9123, 0.6986], ["O", 0.0538, 0.0161, 0.616], ["Ge", 0.8155, 0.0077, 0.9502], ["Si", 0.2015, 0.1254, 0.6954], ["O", 0.3803, 0.4768, 0.7514], ["Ge", 0.2797, 0.0024, 0.9351], ["O", 0.7266, 0.6684, 0.784], ["Ge", 0.9521, 0.8595, 0.6371], ["O", 0.253, 0.7879, 0.7251], ["O", 0.6417, 0.7424, 0.8399], ["Ge", 0.4484, 0.2687, 0.894], ["O", 0.9385, 0.5714, 0.7082], ["O", 0.9546, 0.248, 0.8229], ["O", 0.4964, 0.7914, 0.715], ["O", 0.9897, 0.327, 0.9177], ["O", 0.8431, 0.7494, 0.6998], ["O", 0.0358, 0.8031, 0.6609], ["O", 0.952, 0.5067, 0.6166], ["O", 0.8666, 0.9223, 0.6579], ["O", 0.3209, 0.3142, 0.8865], ["O", 0.1046, 0.9431, 0.9206], ["O", 0.965, 0.9898, 0.963], ["O", 0.6658, 0.0215, 0.6525], ["Ge", 0.5319, 0.3469, 0.9507], ["Si", 0.1036, 0.278, 0.8129], ["O", 0.2616, 0.7049, 0.8766], ["O", 0.8506, 0.5092, 0.7627], ["Si", 0.7592, 0.8098, 0.7688], ["O", 0.9055, 0.9516, 0.8233], ["O", 0.8019, 0.5469, 0.657], ["Ge", 0.4266, 0.8269, 0.9435], ["O", 0.6651, 0.0327, 0.743], ["O", 0.425, 0.5605, 0.8118], ["O", 0.7622, 0.3155, 0.7245], ["Si", 0.0914, 0.7673, 0.8048], ["Si", 0.3772, 0.106, 0.8464], ["O", 0.1938, 0.3186, 0.6164], ["O", 0.4292, 0.1346, 0.8143], ["O", 0.6686, 0.3338, 0.9638], ["O", 0.1195, 0.3218, 0.735], ["O", 0.3703, 0.1703, 0.9586], ["Si", 0.8101, 0.1921, 0.8406], ["Ge", 0.7866, 0.5564, 0.7916], ["Ge", 0.2776, 0.7956, 0.6319], ["Ge", 0.6031, 0.2546, 0.808], ["Ge", 0.7281, 0.8982, 0.8221], ["Si", 0.808, 0.4405, 0.6344], ["O", 0.9338, 0.6444, 0.8118], ["O", 0.844, 0.7399, 0.6132], ["O", 0.5134, 0.0154, 0.6998], ["Ge", 0.21, 0.1803, 0.6283], ["O", 0.8776, 0.1719, 0.6138], ["O", 0.3487, 0.1746, 0.6135], ["O", 0.5034, 0.2432, 0.8616], ["Ge", 0.8234, 0.1776, 0.6466], ["O", 0.6333, 0.4245, 0.8054], ["O", 0.1837, 0.7474, 0.8274], ["O", 0.6445, 0.8321, 0.6145], ["O", 0.3419, 0.6966, 0.7692], ["Ge", 0.4558, 0.6659, 0.6898], ["Si", 0.6119, 0.9571, 0.7135], ["Si", 0.2113, 0.6994, 0.7532], ["O", 0.7543, 0.9754, 0.7], ["O", 0.3655, 0.9616, 0.8557], ["Si", 0.4725, 0.6627, 0.84], ["O", 0.9431, 0.1804, 0.6704], ["Si", 0.3495, 0.6488, 0.8949], ["O", 0.2966, 0.2727, 0.7118], ["O", 0.3786, 0.1006, 0.9065], ["O", 0.2182, 0.1624, 0.663], ["O", 0.1727, 0.8448, 0.6145], ["Si", 0.8116, 0.479, 0.7302], ["O", 0.5186, 0.9859, 0.9614], ["O", 0.6774, 0.8509, 0.9615], ["O", 0.5713, 0.3887, 0.9156], ["O", 0.6863, 0.5137, 0.7257], ["O", 0.4267, 0.7781, 0.8335], ["O", 0.2465, 0.5241, 0.9144], ["O", 0.4148, 0.5943, 0.8697], ["O", 0.4749, 0.7776, 0.912], ["Si", 0.0129, 0.9872, 0.7979], ["O", 0.8754, 0.6991, 0.9603], ["Si", 0.2802, 0.3996, 0.7238], ["O", 0.2606, 0.0216, 0.7021], ["Ge", 0.7346, 0.2047, 0.7526], ["O", 0.7424, 0.2804, 0.8284], ["O", 0.2118, 0.3241, 0.8377], ["Si", 0.6954, 0.6571, 0.7151], ["O", 0.4597, 0.92, 0.6193], ["O", 0.2806, 0.8125, 0.6679], ["O", 0.1748, 0.3384, 0.9608], ["O", 0.7009, 0.0302, 0.833], ["O", 0.2314, 0.106, 0.8508], ["Ge", 0.3498, 0.5522, 0.7806], ["Ge", 0.0054, 0.8603, 0.9499], ["O", 0.3015, 0.5152, 0.7001], ["Si", 0.5706, 0.878, 0.6367], ["O", 0.6738, 0.3881, 0.6143], ["Ge", 0.9139, 0.664, 0.6814], ["O", 0.6787, 0.8717, 0.7868], ["O", 0.9031, 0.2675, 0.7665], ["O", 0.1022, 0.1558, 0.7943], ["O", 0.4974, 0.4724, 0.9629], ["O", 0.8334, 0.0217, 0.9143], ["O", 0.274, 0.6505, 0.6165], ["O", 0.1666, 0.9154, 0.9684], ["O", 0.7923, 0.312, 0.6534], ["O", 0.0347, 0.0531, 0.7021], ["Ge", 0.1237, 0.4358, 0.941], ["O", 0.0993, 0.5336, 0.748], ["Si", 0.2015, 0.2245, 0.8643], ["Si", 0.9008, 0.0286, 0.6838], ["O", 0.9264, 0.9214, 0.7692], ["O", 0.8444, 0.1623, 0.964], ["O", 0.1103, 0.9222, 0.8048]]}, "structure_after_r2scan": {"lattice_angstrom": [[9.567, 5.524, 0.0], [-9.567, 5.524, 0.0], [0.0, 0.0, 48.504]], "sites_fractional": [["Ga", 0.9954, 0.5011, 0.5803], ["Ga", 0.166, 0.8324, 0.5772], ["Ga", 0.0025, 0.9993, 0.5771], ["Ga", 0.1642, 0.3294, 0.58], ["Ga", 0.325, 0.6632, 0.5797], ["Ga", 0.3358, 0.1652, 0.5769], ["Ga", 0.4994, 0.4988, 0.5723], ["Ga", 0.6651, 0.8322, 0.578], ["Ga", 0.4956, 0.9908, 0.5795], ["Ga", 0.6683, 0.3362, 0.5787], ["Ga", 0.8373, 0.6709, 0.5782], ["Ga", 0.8363, 0.1665, 0.5786], ["N", 0.1614, 0.6635, 0.5648], ["N", 0.3367, 0.9986, 0.565], ["N", 0.1675, 0.1664, 0.5645], ["N", 0.331, 0.4991, 0.5663], ["N", 0.4948, 0.8275, 0.5652], ["N", 0.5014, 0.3333, 0.5644], ["N", 0.6664, 0.6663, 0.565], ["N", 0.8342, 0.9977, 0.5652], ["N", 0.6637, 0.1622, 0.5673], ["N", 0.832, 0.5028, 0.5646], ["N", 0.0029, 0.8352, 0.564], ["N", 0.0022, 0.3368, 0.566], ["Ga", 0.1651, 0.6656, 0.5251], ["Ga", 0.334, 0.9993, 0.5248], ["Ga", 0.1664, 0.1669, 0.5247], ["Ga", 0.331, 0.5001, 0.5249], ["Ga", 0.4987, 0.8325, 0.5251], ["Ga", 0.5007, 0.3323, 0.524], ["Ga", 0.6684, 0.6681, 0.5243], ["Ga", 0.8339, 0.0, 0.525], ["Ga", 0.6659, 0.1655, 0.5257], ["Ga", 0.8341, 0.5009, 0.525], ["Ga", 0.0007, 0.8337, 0.5244], ["Ga", 0.0007, 0.3349, 0.5256], ["N", 0.0, 0.5, 0.5117], ["N", 0.1667, 0.8333, 0.5117], ["N", 0.0, 0.0, 0.5117], ["N", 0.1667, 0.3333, 0.5117], ["N", 0.3333, 0.6667, 0.5117], ["N", 0.3333, 0.1667, 0.5117], ["N", 0.5, 0.5, 0.5117], ["N", 0.6667, 0.8333, 0.5117], ["N", 0.5, 0.0, 0.5117], ["N", 0.6667, 0.3333, 0.5117], ["N", 0.8333, 0.6667, 0.5117], ["N", 0.8333, 0.1667, 0.5117], ["Ga", 0.0, 0.5, 0.4714], ["Ga", 0.1667, 0.8333, 0.4714], ["Ga", 0.0, 0.0, 0.4714], ["Ga", 0.1667, 0.3333, 0.4714], ["Ga", 0.3333, 0.6667, 0.4714], ["Ga", 0.3333, 0.1667, 0.4714], ["Ga", 0.5, 0.5, 0.4714], ["Ga", 0.6667, 0.8333, 0.4714], ["Ga", 0.5, 0.0, 0.4714], ["Ga", 0.6667, 0.3333, 0.4714], ["Ga", 0.8333, 0.6667, 0.4714], ["Ga", 0.8333, 0.1667, 0.4714], ["N", 0.1667, 0.6667, 0.4582], ["N", 0.3333, 1.0, 0.4582], ["N", 0.1667, 0.1667, 0.4582], ["N", 0.3333, 0.5, 0.4582], ["N", 0.5, 0.8333, 0.4582], ["N", 0.5, 0.3333, 0.4582], ["N", 0.6667, 0.6667, 0.4582], ["N", 0.8333, 1.0, 0.4582], ["N", 0.6667, 0.1667, 0.4582], ["N", 0.8333, 0.5, 0.4582], ["N", 0.0, 0.8333, 0.4582], ["N", 1.0, 0.3333, 0.4582], ["Ga", 0.1667, 0.6667, 0.4178], ["Ga", 0.3333, 1.0, 0.4178], ["Ga", 0.1667, 0.1667, 0.4178], ["Ga", 0.3333, 0.5, 0.4178], ["Ga", 0.5, 0.8333, 0.4178], ["Ga", 0.5, 0.3333, 0.4178], ["Ga", 0.6667, 0.6667, 0.4178], ["Ga", 0.8333, 1.0, 0.4178], ["Ga", 0.6667, 0.1667, 0.4178], ["Ga", 0.8333, 0.5, 0.4178], ["Ga", 0.0, 0.8333, 0.4178], ["Ga", 1.0, 0.3333, 0.4178], ["N", 0.0, 0.5, 0.4046], ["N", 0.1667, 0.8333, 0.4046], ["N", 0.0, 0.0, 0.4046], ["N", 0.1667, 0.3333, 0.4046], ["N", 0.3333, 0.6667, 0.4046], ["N", 0.3333, 0.1667, 0.4046], ["N", 0.5, 0.5, 0.4046], ["N", 0.6667, 0.8333, 0.4046], ["N", 0.5, 0.0, 0.4046], ["N", 0.6667, 0.3333, 0.4046], ["N", 0.8333, 0.6667, 0.4046], ["N", 0.8333, 0.1667, 0.4046], ["Ga", 0.0, 0.5, 0.3643], ["Ga", 0.1667, 0.8333, 0.3643], ["Ga", 0.0, 0.0, 0.3643], ["Ga", 0.1667, 0.3333, 0.3643], ["Ga", 0.3333, 0.6667, 0.3643], ["Ga", 0.3333, 0.1667, 0.3643], ["Ga", 0.5, 0.5, 0.3643], ["Ga", 0.6667, 0.8333, 0.3643], ["Ga", 0.5, 0.0, 0.3643], ["Ga", 0.6667, 0.3333, 0.3643], ["Ga", 0.8333, 0.6667, 0.3643], ["Ga", 0.8333, 0.1667, 0.3643], ["N", 0.1667, 0.6667, 0.3511], ["N", 0.3333, 1.0, 0.3511], ["N", 0.1667, 0.1667, 0.3511], ["N", 0.3333, 0.5, 0.3511], ["N", 0.5, 0.8333, 0.3511], ["N", 0.5, 0.3333, 0.3511], ["N", 0.6667, 0.6667, 0.3511], ["N", 0.8333, 1.0, 0.3511], ["N", 0.6667, 0.1667, 0.3511], ["N", 0.8333, 0.5, 0.3511], ["N", 0.0, 0.8333, 0.3511], ["N", 1.0, 0.3333, 0.3511], ["H", 0.3333, 1.0, 0.3301], ["H", 0.1667, 0.1667, 0.3301], ["H", 0.3333, 0.5, 0.3301], ["H", 0.5, 0.8333, 0.3301], ["H", 0.6667, 0.6667, 0.3301], ["H", 0.6667, 0.1667, 0.3301], ["H", 0.8333, 0.5, 0.3301], ["H", 0.0, 0.8333, 0.3301], ["H", 1.0, 0.3333, 0.3301], ["Ga", 0.0044, 0.4996, 0.9972], ["Ga", 0.1681, 0.8382, 0.0028], ["Ga", 0.9973, 0.0014, 0.0026], ["Ga", 0.1674, 0.3355, 0.9977], ["Ga", 0.3352, 0.6684, 0.0008], ["Ga", 0.3351, 0.163, 0.9991], ["Ga", 0.4973, 0.4972, 0.0006], ["Ga", 0.6647, 0.8308, 0.0004], ["Ga", 0.5061, 0.9984, 0.9992], ["Ga", 0.6691, 0.333, 0.0008], ["Ga", 0.8355, 0.6669, 0.9989], ["Ga", 0.835, 0.1688, 0.0014], ["N", 0.1659, 0.6688, 0.0127], ["N", 0.3403, 0.0018, 0.0134], ["N", 0.1695, 0.1679, 0.0117], ["N", 0.3318, 0.4993, 0.0132], ["N", 0.502, 0.8329, 0.0143], ["N", 0.4986, 0.3296, 0.0137], ["N", 0.6677, 0.6646, 0.0124], ["N", 0.8311, 0.9992, 0.0145], ["N", 0.6675, 0.1664, 0.0135], ["N", 0.8386, 0.502, 0.012], ["N", 0.9975, 0.8339, 0.0145], ["N", 0.0028, 0.3353, 0.0131], ["Ga", 0.166, 0.6661, 0.0531], ["Ga", 0.3355, 0.0012, 0.0535], ["Ga", 0.168, 0.1681, 0.0528], ["Ga", 0.3328, 0.4996, 0.0532], ["Ga", 0.5003, 0.8336, 0.0537], ["Ga", 0.4997, 0.3326, 0.0534], ["Ga", 0.6671, 0.6665, 0.053], ["Ga", 0.8323, 0.9998, 0.054], ["Ga", 0.6663, 0.1662, 0.0534], ["Ga", 0.835, 0.5007, 0.0526], ["Ga", 0.9988, 0.8328, 0.0541], ["Ga", 0.0009, 0.3343, 0.053], ["N", 0.0, 0.5, 0.0667], ["N", 0.1667, 0.8333, 0.0667], ["N", 0.0, 0.0, 0.0667], ["N", 0.1667, 0.3333, 0.0667], ["N", 0.3333, 0.6667, 0.0667], ["N", 0.3333, 0.1667, 0.0667], ["N", 0.5, 0.5, 0.0667], ["N", 0.6667, 0.8333, 0.0667], ["N", 0.5, 0.0, 0.0667], ["N", 0.6667, 0.3333, 0.0667], ["N", 0.8333, 0.6667, 0.0667], ["N", 0.8333, 0.1667, 0.0667], ["Ga", 0.0, 0.5, 0.1071], ["Ga", 0.1667, 0.8333, 0.1071], ["Ga", 0.0, 0.0, 0.1071], ["Ga", 0.1667, 0.3333, 0.1071], ["Ga", 0.3333, 0.6667, 0.1071], ["Ga", 0.3333, 0.1667, 0.1071], ["Ga", 0.5, 0.5, 0.1071], ["Ga", 0.6667, 0.8333, 0.1071], ["Ga", 0.5, 0.0, 0.1071], ["Ga", 0.6667, 0.3333, 0.1071], ["Ga", 0.8333, 0.6667, 0.1071], ["Ga", 0.8333, 0.1667, 0.1071], ["N", 0.1667, 0.6667, 0.1203], ["N", 0.3333, 1.0, 0.1203], ["N", 0.1667, 0.1667, 0.1203], ["N", 0.3333, 0.5, 0.1203], ["N", 0.5, 0.8333, 0.1203], ["N", 0.5, 0.3333, 0.1203], ["N", 0.6667, 0.6667, 0.1203], ["N", 0.8333, 1.0, 0.1203], ["N", 0.6667, 0.1667, 0.1203], ["N", 0.8333, 0.5, 0.1203], ["N", 0.0, 0.8333, 0.1203], ["N", 1.0, 0.3333, 0.1203], ["Ga", 0.1667, 0.6667, 0.1606], ["Ga", 0.3333, 1.0, 0.1606], ["Ga", 0.1667, 0.1667, 0.1606], ["Ga", 0.3333, 0.5, 0.1606], ["Ga", 0.5, 0.8333, 0.1606], ["Ga", 0.5, 0.3333, 0.1606], ["Ga", 0.6667, 0.6667, 0.1606], ["Ga", 0.8333, 1.0, 0.1606], ["Ga", 0.6667, 0.1667, 0.1606], ["Ga", 0.8333, 0.5, 0.1606], ["Ga", 0.0, 0.8333, 0.1606], ["Ga", 1.0, 0.3333, 0.1606], ["N", 0.0, 0.5, 0.1738], ["N", 0.1667, 0.8333, 0.1738], ["N", 0.0, 0.0, 0.1738], ["N", 0.1667, 0.3333, 0.1738], ["N", 0.3333, 0.6667, 0.1738], ["N", 0.3333, 0.1667, 0.1738], ["N", 0.5, 0.5, 0.1738], ["N", 0.6667, 0.8333, 0.1738], ["N", 0.5, 0.0, 0.1738], ["N", 0.6667, 0.3333, 0.1738], ["N", 0.8333, 0.6667, 0.1738], ["N", 0.8333, 0.1667, 0.1738], ["Ga", 0.0, 0.5, 0.2142], ["Ga", 0.1667, 0.8333, 0.2142], ["Ga", 0.0, 0.0, 0.2142], ["Ga", 0.1667, 0.3333, 0.2142], ["Ga", 0.3333, 0.6667, 0.2142], ["Ga", 0.3333, 0.1667, 0.2142], ["Ga", 0.5, 0.5, 0.2142], ["Ga", 0.6667, 0.8333, 0.2142], ["Ga", 0.5, 0.0, 0.2142], ["Ga", 0.6667, 0.3333, 0.2142], ["Ga", 0.8333, 0.6667, 0.2142], ["Ga", 0.8333, 0.1667, 0.2142], ["N", 0.1667, 0.6667, 0.2274], ["N", 0.3333, 1.0, 0.2274], ["N", 0.1667, 0.1667, 0.2274], ["N", 0.3333, 0.5, 0.2274], ["N", 0.5, 0.8333, 0.2274], ["N", 0.5, 0.3333, 0.2274], ["N", 0.6667, 0.6667, 0.2274], ["N", 0.8333, 1.0, 0.2274], ["N", 0.6667, 0.1667, 0.2274], ["N", 0.8333, 0.5, 0.2274], ["N", 0.0, 0.8333, 0.2274], ["N", 1.0, 0.3333, 0.2274], ["H", 0.3333, 1.0, 0.2484], ["H", 0.1667, 0.1667, 0.2484], ["H", 0.3333, 0.5, 0.2484], ["H", 0.5, 0.8333, 0.2484], ["H", 0.6667, 0.6667, 0.2484], ["H", 0.6667, 0.1667, 0.2484], ["H", 0.8333, 0.5, 0.2484], ["H", 0.0, 0.8333, 0.2484], ["H", 1.0, 0.3333, 0.2484], ["O", 0.6666, 0.7117, 0.7385], ["O", 0.6042, 0.1826, 0.7737], ["O", 0.1543, 0.757, 0.7761], ["O", 0.2876, 0.8541, 0.9301], ["Ge", 0.9112, 0.1617, 0.8958], ["O", 0.4806, 0.7466, 0.6578], ["O", 0.0288, 0.5, 0.9598], ["O", 0.1467, 0.4007, 0.7877], ["O", 0.5678, 0.5945, 0.6891], ["O", 0.0245, 0.1335, 0.8746], ["O", 0.3449, 0.6753, 0.9638], ["Si", 0.0496, 0.3737, 0.7578], ["Si", 0.2951, 0.8065, 0.8499], ["O", 0.8005, 0.1716, 0.8707], ["Ge", 0.3255, 0.9017, 0.6986], ["O", 0.0511, 0.0102, 0.6161], ["Ge", 0.8066, 0.0007, 0.9504], ["Si", 0.1952, 0.1128, 0.6954], ["O", 0.3686, 0.4567, 0.7519], ["Ge", 0.271, 0.0013, 0.9351], ["O", 0.7564, 0.6826, 0.7859], ["Ge", 0.952, 0.8517, 0.6366], ["O", 0.247, 0.78, 0.7252], ["O", 0.6139, 0.7462, 0.841], ["Ge", 0.4301, 0.2661, 0.8938], ["O", 0.935, 0.5542, 0.7056], ["O", 0.9392, 0.2447, 0.8226], ["O", 0.4914, 0.7762, 0.7151], ["O", 0.9751, 0.3099, 0.9149], ["O", 0.8371, 0.7322, 0.7002], ["O", 0.0339, 0.7961, 0.6611], ["O", 0.9559, 0.5057, 0.6167], ["O", 0.8627, 0.9081, 0.6579], ["O", 0.2937, 0.2996, 0.8865], ["O", 0.0953, 0.9384, 0.9206], ["O", 0.9564, 0.9836, 0.9633], ["O", 0.6662, 0.0211, 0.6533], ["Ge", 0.5219, 0.3446, 0.9505], ["Si", 0.0849, 0.2667, 0.8122], ["O", 0.2509, 0.7146, 0.8773], ["O", 0.8401, 0.4996, 0.7585], ["Si", 0.7361, 0.7892, 0.7669], ["O", 0.8737, 0.9434, 0.8197], ["O", 0.7968, 0.5376, 0.6558], ["Ge", 0.4183, 0.8241, 0.9436], ["O", 0.6634, 0.017, 0.7426], ["O", 0.4096, 0.5471, 0.8124], ["O", 0.7586, 0.2954, 0.7228], ["Si", 0.078, 0.7614, 0.8042], ["Si", 0.3718, 0.1071, 0.8459], ["O", 0.1876, 0.313, 0.6171], ["O", 0.4174, 0.1368, 0.8134], ["O", 0.6601, 0.3334, 0.9634], ["O", 0.1098, 0.3156, 0.7345], ["O", 0.3632, 0.1675, 0.9587], ["Si", 0.788, 0.1794, 0.8382], ["Ge", 0.7866, 0.5458, 0.7887], ["Ge", 0.2782, 0.7909, 0.632], ["Ge", 0.5915, 0.2472, 0.8058], ["Ge", 0.6955, 0.8844, 0.8184], ["Si", 0.8125, 0.4313, 0.6347], ["O", 0.9348, 0.613, 0.809], ["O", 0.8424, 0.7298, 0.6134], ["O", 0.5092, 0.0017, 0.7001], ["Ge", 0.2055, 0.1751, 0.6285], ["O", 0.877, 0.1669, 0.6144], ["O", 0.3467, 0.1729, 0.6142], ["O", 0.4892, 0.2488, 0.8612], ["Ge", 0.828, 0.1731, 0.6475], ["O", 0.6253, 0.417, 0.8001], ["O", 0.1634, 0.7797, 0.8315], ["O", 0.6475, 0.8343, 0.6148], ["O", 0.3396, 0.6829, 0.7675], ["Ge", 0.4511, 0.655, 0.6889], ["Si", 0.6073, 0.9416, 0.7131], ["Si", 0.2095, 0.6921, 0.7535], ["O", 0.748, 0.9532, 0.7], ["O", 0.3815, 0.9724, 0.8552], ["Si", 0.4448, 0.6538, 0.8397], ["O", 0.941, 0.1658, 0.6717], ["Si", 0.3304, 0.6472, 0.8951], ["O", 0.2857, 0.259, 0.7122], ["O", 0.3669, 0.099, 0.9062], ["O", 0.2084, 0.1503, 0.6631], ["O", 0.173, 0.8413, 0.615], ["Si", 0.8035, 0.4586, 0.7264], ["O", 0.5141, 0.9823, 0.9616], ["O", 0.6693, 0.8449, 0.9622], ["O", 0.5528, 0.3873, 0.9153], ["O", 0.6726, 0.4823, 0.7198], ["O", 0.3859, 0.7569, 0.831], ["O", 0.2227, 0.5247, 0.9143], ["O", 0.3879, 0.5867, 0.8695], ["O", 0.4616, 0.7697, 0.9121], ["Si", 0.9787, 0.9767, 0.7939], ["O", 0.8704, 0.694, 0.9607], ["Si", 0.2709, 0.3874, 0.7239], ["O", 0.2612, 0.0148, 0.7021], ["Ge", 0.7276, 0.1892, 0.7517], ["O", 0.7242, 0.2764, 0.8287], ["O", 0.193, 0.3077, 0.8369], ["Si", 0.6835, 0.6304, 0.7125], ["O", 0.4598, 0.9188, 0.62], ["O", 0.2749, 0.8003, 0.6681], ["O", 0.1615, 0.3327, 0.9601], ["O", 0.6776, 0.028, 0.8248], ["O", 0.2189, 0.0923, 0.8504], ["Ge", 0.3411, 0.5385, 0.7804], ["Ge", 0.9974, 0.8552, 0.9498], ["O", 0.2982, 0.5058, 0.7004], ["Si", 0.5719, 0.8782, 0.637], ["O", 0.6752, 0.3601, 0.6154], ["Ge", 0.9098, 0.6527, 0.6803], ["O", 0.6332, 0.825, 0.7846], ["O", 0.8948, 0.261, 0.7666], ["O", 0.0797, 0.1451, 0.793], ["O", 0.4866, 0.4678, 0.9636], ["O", 0.8181, 0.0067, 0.9144], ["O", 0.2762, 0.6471, 0.6166], ["O", 0.1589, 0.9135, 0.9685], ["O", 0.8136, 0.3166, 0.6557], ["O", 0.0288, 0.0342, 0.7027], ["Ge", 0.1006, 0.4208, 0.9399], ["O", 0.0903, 0.5284, 0.7487], ["Si", 0.181, 0.2067, 0.8634], ["Si", 0.8964, 0.0117, 0.6841], ["O", 0.8901, 0.9287, 0.765], ["O", 0.8385, 0.1569, 0.9639], ["O", 0.0634, 0.8974, 0.799]]}, "definitions": "The barrier for holes is the channel's valence edge less the insulator's, and that for electrons is the insulator's conduction edge less the channel's. By our own rule, the glass's valence edge passes over one filled level for every 20 anions, which in oxides usually puts it 0.2 to 0.7 eV under the highest, and with nitrogen can put it further. Its conduction edge passes over up to as many empty levels that are spread over fewer than ten atoms.", "run_times": ["r²SCAN and HSE06 on the channel's crystal (4 atoms): 11 s on 16 vCPUs (Intel Xeon).", "melt, quench and vibrations of the glass with PET-MAD, 6 runs (114 atoms): 1,034 to 2,218 s each on 4 vCPUs (AMD EPYC, Intel Xeon).", "r²SCAN relaxation of the glass in the DFT code, 6 runs (114 atoms): 96 to 491 s each on 16 vCPUs (AMD EPYC).", "levels of the glass in the DFT code, once with HSE06 and twice with dielectric-dependent PBE0, 6 runs (114 atoms): 272 to 315 s each on 16 vCPUs (AMD EPYC).", "melt and quench of the insulator on the channel with PET-MAD, 10 runs (297 atoms): 631 to 1,706 s each on 16 vCPUs (AMD EPYC, Intel Xeon).", "r²SCAN relaxation of the stack in the DFT code, 10 runs (387 atoms): 325 to 728 s each on 16 vCPUs (AMD EPYC, Intel Xeon)."]}